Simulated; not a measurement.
{"formula": "SrV7O12", "space_group": "C2/m", "property": "magnetic moments under pressure", "method": {"name": "r²SCAN+U (U = 1 eV on V), from cells of slightly less and more volume with the shape and atoms relaxed, at 0 K", "program": "dft", "known_error": "In our tests of r²SCAN on three strongly magnetic metals, the net moment's fall with pressure was within 12% of the measured one in two of them, but three times too small in YFe₂, and in 29 crystals whose d ln m/d ln V was 1 or more, another meta-GGA found no magnetic order in half, and typically differed by a factor of two in the rest."}, "notes": ["The remaining notes are on the crystal's structure and ground state.", "r²SCAN+U can choose the wrong magnetic order, or give one to a crystal that really has none.", "With a U, an order of the d orbitals can distort a crystal far more than it really does."], "caution": "Some of these results are doubtful; see the notes after them.", "structure": {"cell": {"a": 10.556, "b": 7.486, "c": 7.453, "beta": 134.84}, "sites": [["Sr", "2a", 0, 0, 0], ["V", "2b", 0, 0.5, 0], ["V", "2c", 0, 0, 0.5], ["V", "2d", 0, 0.5, 0.5], ["V", "4e", 0.25, 0.25, 0], ["V", "4f", 0.25, 0.25, 0.5], ["O", "4i", 0.1804, 0, 0.4893], ["O", "4i", 0.1872, 0, 0.8748], ["O", "8j", 0.0079, 0.3111, 0.191], ["O", "8j", 0.1895, 0.3171, 0.6917]], "relaxed_in": "r²SCAN+U (U = 1 eV on V)", "starting_structure": "a guess, made by putting other elements into another crystal's structure, and relaxing or resizing it with learned potentials"}, "values": {"log_moment_slope_with_log_volume": 0.24, "hydrostatic_bulk_modulus_GPa": 208}, "ground_state": {"method": "r²SCAN+U", "program": "dft", "energy_above_hull_meV_per_atom": 108, "magnetic_order": "ferromagnetic"}, "notes_on_the_results": {"notes": ["With 2% less and more volume (steps of 0.02 in ln V), and the shape and atoms relaxed, in the same magnetic order, the pressure changes by +4.33 and −3.97 GPa, which is a bulk modulus of 208 GPa. Each 1% of volume changes a by 0.34%, b by 0.34% and c by 0.34%, and the angles too.", "The integral of the spin density's size, which is 0.69 μB per atom, changes by −0.46% when squeezed and by +0.48% when stretched, so d ln m/d ln V is 0.24. The net moment doesn't change.", "Its elastic constants didn't settle whether the structure is mechanically stable, and these results are for it with its symmetry kept.", "The remaining notes are on the crystal's structure and ground state.", "The crystal's relaxation began in space group Im-3 with 20 atoms in the primitive cell, and didn't keep that symmetry.", "The crystal comes out as a metal with its U, which suits insulators: a U favours moments, and an order of charges or orbitals that would open a gap can be missed."]}, "run_times": {"this_property": ["r²SCAN+U relaxation in a fixed cell, 7 runs (20 atoms, 500 k-points, spin-polarised): from 58 s (1 step) to 3.4 min (5 steps) on 16 vCPUs (AMD EPYC), summing to 18 min."]}}